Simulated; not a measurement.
{"property": "XPS core-level shifts at a defect", "host": "cubic BN", "formula": "BN", "space_group": "F-43m", "defect": "S on a site of N next to an interstitial H", "symbol": "S_N–H_i(0)", "charge": 0, "series": ["Core-level shifts of S in cubic BN", "Core-level shifts of the host's atoms around a guest on a site of N next to an interstitial H in cubic BN"], "method": "Every value is calculated by DFT, and not measured, in the plane-wave PAW program VASP 6.6.1. The cell has 216 sites, on a lattice from r²SCAN in our DFT code, with one mean-value k-point, a cutoff of 410 eV and the PAW files B_GW, H, N and S_GW. The start is the lowest state of this charge in an earlier search of many sites, shapes and spins, in r²SCAN and HSE06. Its relaxation is in the meta-GGA r²SCAN, as a closed shell. That state's bonds, charges and core levels are used to choose at most three atoms, within 5.5 Å of the defect. On that structure, r²SCAN, the screened hybrid HSE06 and the GGA PBEsol give each one's binding energy as the difference of two total energies (ΔSCF), without and with a whole core hole. Its electron leaves the cell, the valence electrons relax, and the atoms and the other core electrons are held. The hole has no spin, and there is no spin–orbit coupling. Such an energy holds a constant of the PAW file, so only its shift is given, from a reference in the same supercell. Our own code aligns each cell with the perfect one by its far atoms' core levels, and takes out the potential of a charged defect's images, as Kumagai and Oba's point charges (Phys. Rev. B 89, 195205) in the crystal's calculated static permittivity. Bader charges are from critic2, with the smooth valence density summed in the whole density's basins, so they can differ from all-electron ones. The warm-ups start from neutral atoms' density, which in a charged cell draws a harmless warning from VASP's mixer (BRMIX).", "definitions": "A positive shift is to a higher binding energy. It's that between two peaks of one sample, with one Fermi level, in the limit of few defects. A defect that moves the Fermi level also moves all the peaks together, which isn't counted. A charged defect's own potential is counted, with no screening by free carriers or by a nearby defect of the other sign. The initial-state part is from the Kohn–Sham core level in the ground state, and the screening part is the rest, which is negative where the electrons screen the hole better than at the reference. The final state is the one that an SCF with a closed shell reached, and there are no satellites, widths or intensities. Few atoms lie beside a dilute defect, so a shift doesn't show that its peak could be seen. A small v is a vacancy.", "lab_check": "This method missed its lab check, whose mark was a mean miss of 25%. On 36 shifts of a host's atom with one or two known bonds changed, r²SCAN's mean miss was 0.63 eV, or 56% of the measured shifts' mean size (59% in HSE06 and 52% in PBEsol). Of the 34 that were measured at 0.3 eV or more, it gave 33 the right sign and 1 almost no shift, but it gave the smaller shift of Si–H in silicon the wrong sign. All are lines of O, C, Si, Ge or As, so no metal's line was checked, and none was measured at a lone defect in a bulk crystal. They are of the same bond at a surface, at an interface or in a film, where its strain, screening and charge differ. Our shift was too large in 13 of the 14 where our defect was charged (mostly O–H), and too small in 15 of the 22 where it was neutral. On 6 shifts between two forms of a guest, mostly in heavily doped or implanted samples, r²SCAN's mean miss was 2.55 eV (89%), with every sign right. Most of that miss is from two shifts in SiO₂ between forms of opposite charge, which it made about 2.5 times too large.", "known_error": "In our tests in r²SCAN, a cell about twice as large moved 35 shifts at 16 charged defects by a mean 0.02 eV (1.5% of their mean size) and at most 0.08, and 12 shifts at 6 neutral ones by a mean 0.04 eV (6%) and at most 0.15, at a deep defect in silicon. A cutoff of 600 eV with harder PAW files for the light elements moved 20 shifts by a mean 0.01 eV (0.7%). Like atoms' core levels in the perfect cells differ by up to 0.04 eV, and mostly by under 0.01, so a shift of under 0.1 eV means little. Searching 61 defects again, with three times the random moves, found a lower state at 7 of their 183 stable charges (4%).", "notes": ["H has no core level.", "In our tests on a few gas molecules, the frozen core of this PAW file for S made S 2p shifts about 6% larger than all-electron ΔSCF's in PySCF.", "In our test on one pair of gas molecules, the frozen core of this PAW file for B made the B 1s shift 7% larger than all-electron ΔSCF's in PySCF."], "lines": [{"line": "S 2p", "atom": "S1", "which": "the defect's own S", "neighbours_in_r²SCAN": "4 B at 1.77 to 2.00 Å", "Bader_charge_in_r²SCAN_e": -1.32, "against": "the line of S_N(+1) in the same crystal", "shift_eV": {"r²SCAN": -1.67, "HSE06": -1.72, "PBEsol": -1.65}, "agreement_between_methods": "The three methods agree on the sign. They span 0.07 eV, or 4% of their mean size.", "parts_in_r²SCAN_eV": {"initial_state": -1.63, "screening": -0.04}, "alignment_and_images_included_in_r²SCAN_eV": -0.51, "reference_sites_in_r²SCAN": [{"neighbours": "4 B at 1.78 Å", "Bader_charge_e": -1.38}]}, {"line": "B 1s", "atom": "B3", "which": "the B whose bonds the defect changes most, or one of several such, which is on or near a site of its own, 1.1 Å from the nearest part of the defect", "neighbours_in_r²SCAN": "1 H at 1.14 Å, 3 N at 1.57 Å and 1 S at 2.00 Å", "Bader_charge_in_r²SCAN_e": 2.08, "against": "the line of B in the perfect crystal", "shift_eV": {"r²SCAN": -1.23, "HSE06": -1.23, "PBEsol": -1.21}, "agreement_between_methods": "The three methods agree on the sign. They span 0.02 eV, or 2% of their mean size.", "parts_in_r²SCAN_eV": {"initial_state": -0.85, "screening": -0.38}, "alignment_and_images_included_in_r²SCAN_eV": 0.12, "reference_sites_in_r²SCAN": [{"neighbours": "4 N at 1.56 Å", "Bader_charge_e": 2.19}]}, {"line": "N 1s", "atom": "N14", "which": "of the N at and around the defect, the one with the largest initial-state shift, which is on or near a site of its own, 1.9 Å from the nearest part of the defect", "neighbours_in_r²SCAN": "4 B at 1.54 to 1.57 Å", "Bader_charge_in_r²SCAN_e": -2.19, "against": "the line of N in the perfect crystal", "shift_eV": {"r²SCAN": -0.46, "HSE06": -0.47, "PBEsol": -0.42}, "agreement_between_methods": "The three methods agree on the sign. They span 0.05 eV, or 11% of their mean size.", "parts_in_r²SCAN_eV": {"initial_state": -0.31, "screening": -0.15}, "alignment_and_images_included_in_r²SCAN_eV": 0.12, "reference_sites_in_r²SCAN": [{"neighbours": "4 B at 1.56 Å", "Bader_charge_e": -2.19}]}], "structure_in_r²SCAN": {"shape": "One S lies on a 4-fold site of N, with 4 B at 1.77 to 2.00 Å. One H lies between the sites, with 1 B at 1.14 Å. Those two atoms are 3.14 Å apart.", "largest_force_eV_per_Å": 0.03, "triplet_above_the_closed_shell_at_this_structure_and_k_point_eV": 4.3, "nearest_and_most_shifted_atoms": {"columns": "atom, x, y and z (Å from the defect's middle), Bader charge (e), and initial-state shift (eV; B 1s, N 1s and S 2p) from its own site in the perfect crystal, or for one of the defect's own atoms from its reference", "rows": ["S1 0.907 0.907 0.907 -1.32 -1.63", "H2 -0.907 -0.907 -0.907 -0.65 –", "B3 -0.250 -0.250 -0.250 +2.08 -0.85", "B4 0.033 -1.800 -1.800 +2.19 +0.14", "B5 -1.800 -1.800 0.033 +2.19 +0.14", "B6 -1.800 0.033 -1.800 +2.19 +0.14", "B7 1.951 -0.077 1.951 +2.12 -0.05", "B8 -0.077 1.951 1.951 +2.12 -0.05", "B9 1.951 1.951 -0.078 +2.12 -0.05", "N10 -0.878 -0.878 -2.740 -2.19 -0.19", "N11 -0.877 -2.740 -0.878 -2.19 -0.20", "N12 -2.740 -0.877 -0.878 -2.19 -0.20", "N13 -0.923 1.003 -0.923 -2.19 -0.31", "N14 1.003 -0.923 -0.923 -2.19 -0.31", "N15 -0.923 -0.923 1.003 -2.19 -0.31", "N16 2.779 -0.903 0.947 -2.19 +0.20", "N17 2.774 2.774 0.928 -2.19 +0.25", "N18 0.927 2.774 2.775 -2.19 +0.24", "N19 2.774 0.928 2.775 -2.19 +0.24", "B20 1.839 3.658 1.839 +2.19 +0.22"]}, "references": {"S_N(+1)": "One S lies on a 4-fold site of N, with 4 B at 1.78 Å."}, "primitive_cell_Å": ["1.8049 -1.8049 0.0000", "-1.8049 0.0000 -1.8049", "1.8049 1.8049 0.0000"], "supercell_matrix": [[-3, 0, 3], [-3, 0, -3], [-3, -6, -3]], "nearest_image_Å": 10.8}, "run_times": ["r²SCAN relaxation in VASP, with core levels and a triplet's single point, 2 runs (216 to 217 atoms): 294 to 361 s each on 16 vCPUs (AMD EPYC, Intel Xeon).", "r²SCAN relaxation of the perfect cell in VASP, with core levels (216 atoms): 154 s on 16 vCPUs (AMD EPYC).", "r²SCAN single point in VASP, and its Bader charges in critic2, 3 runs (216 to 217 atoms): 102 to 168 s each on 16 vCPUs (AMD EPYC, Intel Xeon).", "r²SCAN single points without a core hole and with each, in VASP, from a semilocal warm-up, 4 runs (216 to 217 atoms): 161 to 561 s each on 16 vCPUs (AMD EPYC, Intel Xeon).", "HSE06 single point without a core hole, in VASP, from a semilocal warm-up, 3 runs (216 to 217 atoms): 336 to 555 s each on 16 vCPUs (AMD EPYC, Intel Xeon).", "HSE06 single point with a core hole, in VASP, from a semilocal warm-up, 6 runs (216 to 217 atoms): 319 to 549 s each on 16 vCPUs (AMD EPYC, Intel Xeon).", "PBEsol single points without a core hole and with each, in VASP, from a semilocal warm-up, 4 runs (216 to 217 atoms): 98 to 349 s each on 16 vCPUs (AMD EPYC, Intel Xeon).", "PBEsol single point without a core hole, in VASP, from a semilocal warm-up (216 atoms): 150 s on 16 vCPUs (AMD EPYC)."]}